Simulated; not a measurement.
{"formula": "Y3Ag4MnS8", "space_group": "C2/m", "property": "electric field gradients and quadrupole couplings", "method": {"name": "r²SCAN", "program": "dft", "known_error": "In our tests on 74 crystals, none a known magnet or with a U, 83 quadrupole couplings lay typically 10% from the measured ones, but small ones can be far off, and in four salts with nearly degenerate d orbitals Fe's Mössbauer splittings were mostly 1.6 to 3 times too large."}, "notes": ["The gradients are for atoms at rest. Vzz is the tensor's principal value of largest size. A coupling is the size of eQVzz/h, for the isotope's tabulated quadrupole moment Q (Stone, IAEA, INDC(NDS)-0833, 2021). A site's number counts its element's sites in the structure's order.", "The gradients are those of the magnetic state, whose order, uneven filling of the orbitals or slight distortion can give a site a gradient or an asymmetry that the structure's symmetry forbids. Where it makes a site's atoms differ, the largest is given. An NQR line leaves out the hyperfine field of that order, which would split it.", "The remaining notes are on the crystal's structure and ground state.", "r²SCAN can choose the wrong magnetic order, or give one to a crystal that really has none."], "caution": "Some of these results are doubtful; see the notes after them.", "structure": {"cell": {"a": 13.088, "b": 7.788, "c": 7.978, "beta": 124.53}, "sites": [["Ag", "2a", 0, 0, 0], ["Ag", "2b", 0, 0.5, 0], ["Ag", "4f", 0.25, 0.25, 0.5], ["Y", "2c", 0, 0, 0.5], ["Y", "4e", 0.25, 0.25, 0], ["Mn", "2d", 0, 0.5, 0.5], ["S", "4i", 0.2269, 0, 0.2166], ["S", "4i", 0.2509, 0, 0.763], ["S", "8j", 0.0028, 0.2804, 0.2898]], "relaxed_in": "r²SCAN", "starting_structure": "a calculated one from the Alexandria database"}, "values": {"sites": {"Ag1": {"Vzz_1e21_V_per_m2": -16.0, "asymmetry": 0.06}, "Ag2": {"Vzz_1e21_V_per_m2": 4.7, "asymmetry": 0.58}, "Ag3": {"Vzz_1e21_V_per_m2": -3.94, "asymmetry": 0.63}, "Y1": {"Vzz_1e21_V_per_m2": 5.55, "asymmetry": 0.32}, "Y2": {"Vzz_1e21_V_per_m2": 3.82, "asymmetry": 0.12}, "Mn": {"Vzz_1e21_V_per_m2": 5.55, "asymmetry": 0.09, "Vzz_axis": "at 90° to its shortest bond (to S)", "isotope": "55Mn", "quadrupole_coupling_size_MHz": 44.3, "highest_NQR_line_MHz": 13.3}, "S1": {"Vzz_1e21_V_per_m2": 6.29, "asymmetry": 0.18, "isotope": "33S", "quadrupole_coupling_size_MHz": 10.6, "highest_NQR_line_MHz": 5.31}, "S2": {"Vzz_1e21_V_per_m2": -1.4, "asymmetry": 0.9, "isotope": "33S", "quadrupole_coupling_size_MHz": 2.35, "highest_NQR_line_MHz": 1.32}, "S3": {"Vzz_1e21_V_per_m2": 5.93, "asymmetry": 0.46, "isotope": "33S", "quadrupole_coupling_size_MHz": 9.96, "highest_NQR_line_MHz": 5.15}}}, "ground_state": {"method": "r²SCAN", "program": "dft", "energy_above_hull_meV_per_atom": 55, "magnetic_order": "ferromagnetic"}, "notes_on_the_results": {"notes": ["By Löwdin's projections, Mn's d orbitals hold 5.30 electrons, and dxy + dx²−y² − (dxz + dyz)/2 − dz² is −0.06, with z along the axis of Vzz. These counts move charge from anions to cations, so they compare only between sites with like neighbours, and to about 0.03 electron. A positive imbalance makes Vzz more positive, but uneven p orbitals, which aren't counted, often outweigh it.", "Where the asymmetry is near 1, Vzz's sign and axis say little.", "The remaining notes are on the crystal's structure and ground state.", "The gap depends on the magnetic order: on the k-points of the final runs in r²SCAN, an order with opposed spins at +7.3 meV per Mn has a gap about 0.4 eV wider than the given order's.", "Calculated moments can open a gap as narrow as this crystal's in one that is really a metal, as r²SCAN's do in TaSe₂, though a real gap may also be wider."]}, "run_times": {"this_property": ["r²SCAN single point with electric field gradients (16 atoms, 144 k-points, spin-polarised): 37 s on 16 vCPUs (AMD EPYC).", "r²SCAN single point (16 atoms, 144 k-points, spin-polarised): 49 s on 16 vCPUs (AMD EPYC).", "Together these used 23 vCPU-minutes."]}}